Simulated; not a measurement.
{"formula": "Ca10Al3Ti4Ta3Si10O50", "space_group": "P-1", "property": "orbital make-up of the electronic states", "method": {"name": "r²SCAN, with Löwdin's projections of the states", "program": "our DFT code", "known_error": "In our tests on 61 crystals, our DFT code and VASP agreed within 0.05 eV on a centre and 1 point on a share nine times in ten, but another choice of orbitals often changes a share by 10 to 60% of itself, and typically moves a centre by 0.1 eV, or by 0.3 for an early metal's d and 0.7 for a metal's p."}, "notes": ["Our DFT code projects the states on free atoms' orbitals, made orthogonal by Löwdin's method, and our own script averages over energy, so counts and shares are approximate.", "A shell's centre is the mean energy of the middle 80% of its filled states, over all its element's atoms, and its marks are the means around their 10% and 90% points. Its count includes its share of the bonds, so a formally empty shell has one too.", "What a shell has below the lowest energy that is counted, as in the 2s bands of N, O and F, is left out, so its count can be short.", "Energies are from the valence-band top, and states are counted down to −12 eV. A shell may have gaps between its marks, so its centre is a mean and needn't be a level. Weight in a distant band can pull a mark far out, and the centre too.", "The shares of the highest filled and the lowest empty state are means over any states that are degenerate with them. Those within 0.3 eV can differ, since a flatter band nearby can outweigh that state.", "The rest of the states lies in shells that aren't named, such as most elements' outer s, or in no orbital, as between the atoms. Most metals' empty p shells aren't projected on, so their neighbours' counts and shares take in part of that weight.", "The empty d shell of Ca is projected on for the shares, and not for the counts.", "The d shell of Ca is wide enough to take in part of the neighbours' states, so its weight in the filled states can be too high.", "These states are calculated without spin–orbit coupling, which would split Ta 5d.", "The remaining notes are on the crystal's structure and ground state.", "In a wide-gap oxide of Ti, V, Nb, Ta, Mo or W, the gap in r²SCAN is typically 0 to 15% below the measured edge of absorption, by our tests."], "structure": {"cell": {"a": 5.409, "b": 7.037, "c": 24.905, "alpha": 84.65, "beta": 86.01, "gamma": 76.53}, "sites": [["Ca", "2i", 0.058, 0.9152, 0.1326], ["Ca", "2i", 0.1425, 0.4835, 0.266], ["Ca", "2i", 0.2638, 0.2863, 0.5348], ["Ca", "2i", 0.3363, 0.9059, 0.667], ["Ca", "2i", 0.457, 0.7134, 0.9324], ["Al", "1a", 0, 0, 0], ["Al", "2i", 0.3977, 0.8005, 0.7995], ["Ti", "2i", 0.1988, 0.9034, 0.3991], ["Ti", "2i", 0.2006, 0.401, 0.401], ["Ta", "1c", 0, 0.5, 0], ["Ta", "2i", 0.4009, 0.2988, 0.8005], ["Si", "2i", 0.0508, 0.3781, 0.1376], ["Si", "2i", 0.1523, 0.0199, 0.2634], ["Si", "2i", 0.2451, 0.788, 0.5357], ["Si", "2i", 0.353, 0.4145, 0.663], ["Si", "2i", 0.4495, 0.1774, 0.9378], ["O", "2i", 0.0316, 0.6565, 0.5364], ["O", "2i", 0.0402, 0.4384, 0.8234], ["O", "2i", 0.0839, 0.5656, 0.6486], ["O", "2i", 0.1003, 0.7423, 0.9872], ["O", "2i", 0.0992, 0.9213, 0.3241], ["O", "2i", 0.1057, 0.4758, 0.0765], ["O", "2i", 0.1016, 0.664, 0.4135], ["O", "2i", 0.117, 0.833, 0.7516], ["O", "2i", 0.158, 0.9615, 0.5772], ["O", "2i", 0.1715, 0.7432, 0.862], ["O", "2i", 0.2268, 0.0568, 0.9378], ["O", "2i", 0.2423, 0.8387, 0.2232], ["O", "2i", 0.2815, 0.9696, 0.0478], ["O", "2i", 0.2926, 0.3203, 0.7239], ["O", "2i", 0.3014, 0.1376, 0.3862], ["O", "2i", 0.3009, 0.8853, 0.4754], ["O", "2i", 0.2991, 0.0573, 0.8132], ["O", "2i", 0.3201, 0.2321, 0.1522], ["O", "2i", 0.3591, 0.3607, 0.9768], ["O", "2i", 0.3744, 0.1423, 0.2622], ["O", "2i", 0.4318, 0.4568, 0.3367], ["O", "2i", 0.4406, 0.2371, 0.6232], ["O", "2i", 0.4841, 0.3626, 0.4498], ["O", "2i", 0.4946, 0.724, 0.1232], ["O", "2i", 0.4971, 0.5425, 0.787]], "relaxed_in": "r²SCAN", "starting_structure": "a calculated one from the Materials Project"}, "values": {"filled_shells": {"Al 3p": {"electrons_per_atom": 0.7, "centre_eV": -3.9, "lower_mark_eV": -5.5, "upper_mark_eV": -1.9}, "Ti 3d": {"electrons_per_atom": 1.9, "centre_eV": -3.14, "lower_mark_eV": -5.0, "upper_mark_eV": -1.2}, "Ta 5d": {"electrons_per_atom": 2.3, "centre_eV": -3.82, "lower_mark_eV": -6.1, "upper_mark_eV": -1.4}, "Si 3p": {"electrons_per_atom": 0.9, "centre_eV": -4.13, "lower_mark_eV": -5.2, "upper_mark_eV": -2.0}, "O 2p": {"electrons_per_atom": 5.1, "centre_eV": -2.38, "lower_mark_eV": -5.1, "upper_mark_eV": -0.5}}, "shares_within_0.3_eV_of_the_valence_band_top_percent": {"O 2p": 95, "Ca 3d": 1, "Ta 5d": 1, "Ti 3d": 1, "the rest": 2}, "shares_within_0.3_eV_of_the_conduction_band_bottom_percent": {"Ti 3d": 87, "O 2p": 8, "Si 3p": 1, "Ca 3d": 1, "the rest": 2}, "shares_of_the_highest_filled_state_percent": {"O 2p": 96, "Ca 3d": 1, "the rest": 2}, "shares_of_the_lowest_empty_state_percent": {"Ti 3d": 89, "O 2p": 7, "Ca 3d": 1, "Si 3p": 1, "the rest": 3}}, "ground_state": {"method": "r²SCAN", "program": "our DFT code", "energy_above_hull_meV_per_atom": 3, "magnetic_order": "none"}, "run_times": {"this_property": ["Our DFT code, r²SCAN single point with density of states, 2 runs (80 atoms, 60 k-points, 264-point k-mesh for the density of states): 7.9 to 8.2 min each on 16 vCPUs (AMD EPYC).", "Of these, the runs added for the analysis of the shells (methods run: r²SCAN) used 2.2 vCPU-hours.", "Of these, the runs added for the analysis of the band edges (methods run: r²SCAN) used 2.1 vCPU-hours.", "A calculation may also rest on runs that weren't added for it."]}}